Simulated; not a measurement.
{"formula": "BaGaSbO5", "space_group": "C2/c", "property": "spin–orbit splittings at the band edges", "method": {"name": "r²SCAN with spin–orbit coupling", "program": "dft", "known_error": "In our tests on 11 semiconductors with no atom heavier than tellurium, r²SCAN's split-off energies were typically 5% under the measured ones (in Carrier and Wei, arXiv:cond-mat/0403409), while its gaps are usually too narrow, and its spin splittings have had only one test against measurement (Sakano et al., arXiv:1205.3005)."}, "notes": ["The bands, and so the gap, were made self-consistent with spin–orbit coupling, with no atom moved.", "The crystal has an inversion, which with time reversal keeps every level twofold, so no band's spins are split.", "Coordinates of k are in the reciprocal axes of the conventional cell.", "The remaining notes are on the crystal's structure and ground state.", "The gap in r²SCAN is typically 20 to 30% too narrow, by our tests."], "structure": {"cell": {"a": 7.058, "b": 9.5, "c": 7.449, "beta": 113.94}, "sites": [["Ba", "4e", 0, 0.3373, 0.25], ["Ga", "4e", 0, 0.6938, 0.25], ["Sb", "4a", 0, 0, 0], ["O", "4e", 0, 0.0626, 0.25], ["O", "8f", 0.0929, 0.1941, 0.5986], ["O", "8f", 0.2048, 0.4294, 0.9131]], "relaxed_in": "r²SCAN", "starting_structure": "a calculated one from the Alexandria database"}, "values": {"r²SCAN_gap_without_the_coupling_eV": 2.68, "r²SCAN_gap_with_the_coupling_eV": 2.68, "valence_top_at": "near k = (0.33, 0, −0.08)", "conduction_bottom_at": "Γ", "valence_spin_splitting_meV": 0, "valence_spin_splitting_coefficient_α_eV_Å": 0, "conduction_spin_splitting_meV": 0, "conduction_spin_splitting_coefficient_α_eV_Å": 0}, "ground_state": {"method": "r²SCAN", "program": "dft", "energy_above_hull_meV_per_atom": 37, "magnetic_order": "none"}, "notes_on_the_results": {"notes": ["Without the coupling, neither edge is a threefold level that lies clear of the other bands, so no split-off energy is given."]}, "run_times": {"this_property": ["r²SCAN+SOC single point with band energies (16 atoms, 45 k-points, with a search for the band edges over many further k-points): 19 s on 16 vCPUs (AMD EPYC)."]}}